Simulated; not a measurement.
{"formula": "Ti2GaN", "space_group": "P6_3/mmc", "property": "relaxed structure and ground state", "method": {"name": "PBE", "program": "dft", "in_general": "The crystal is relaxed with density functional theory in a plane-wave PAW code, using PBE, a GGA functional, with spin. DFT starts from a learned potential's guess (PET-MAD or PET-OMat) where that lies near the starting structure, and from the starting structure too where the guess goes far. A few collinear magnetic orders are tried wherever a moment survives, and the relaxation keeps the starting symmetry unless such an order lowers it. All this is at 0 K, for perfectly ordered crystals, without zero-point energy, spin–orbit coupling, a Hubbard U or long-range dispersion forces."}, "values": {"volume_Å3_per_atom": 13.1, "density_g_per_cm3": 5.69, "formation_energy_eV_per_atom": -1.208, "band_gap_eV": 0.0, "magnetic_order": "none"}, "structure": {"cell": {"a": 3.012, "c": 13.343}, "sites": [["Ti", "4f", "1/3", "2/3", 0.5863], ["Ga", "2c", "1/3", "2/3", 0.25], ["N", "2a", 0, 0, 0]], "relaxed_in": "PBE", "starting_structure": "a calculated one from the Materials Project", "before_relaxation": {"space_group": "P6_3/mmc", "cell": {"a": 3.001, "c": 13.27}, "sites": [["Ti", "4f", "1/3", "2/3", 0.5872], ["Ga", "2c", "1/3", "2/3", 0.25], ["N", "2a", 0, 0, 0]]}}, "notes_on_the_results": {"notes": ["Relaxed Ti₂GaN: space group P6_3/mmc, 8 atoms in the primitive cell, 13.10 Å³ per atom, 5.69 g/cm³", "Neighbours: Ti has 3 N at 2.09 Å, 3 Ga at 2.79 Å and 9 Ti (3 at 2.89 and 6 at 3.01 Å). Ga has 6 Ti at 2.79 Å and 6 Ga at 3.01 Å [anticuboctahedron]. N has 6 Ti at 2.09 Å [NTi₆ octahedron].", "Formation energy: −1.208 eV per atom, from hcp Ti (space group P6_3/mmc), α-Ga (space group Cmce) and N₂ molecules.", "Magnetism: no moments. No lower state came from starting with parallel spins.", "Band gap (PBE): none, so it is a metal. The density of states at the Fermi level, averaged over about 0.1 eV, is 0.43 per eV per atom."]}, "run_times": {"this_calculation": ["PBE single point, 5 runs (8 atoms): from 4 s (432 k-points, light settings) to 7 s (1,024 k-points) on 4 vCPUs (AMD EPYC), summing to 28 s.", "PBE relaxation, 2 runs (8 atoms): 9 s (1,024 k-points, 4 steps) and 10 s (432 k-points, 5 steps) on 4 vCPUs (AMD EPYC).", "PBE single point with band energies (8 atoms, 507 k-points, bands at 174 k-points): 8 s on 4 vCPUs (AMD EPYC).", "Together these used 3.7 vCPU-minutes."]}}